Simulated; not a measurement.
{"formula": "Sc6Au5Sn", "space_group": "Immm", "property": "Bader charges", "method": {"name": "r²SCAN, with Bader's analysis of the density", "program": "our DFT code", "known_error": "In our tests on over 100 crystals, our DFT code's and VASP's mean charges of an element differed by 0.01 e in the median, and by about 0.3 e at most, in perchlorates, where our DFT code's match a calculation with all the electrons."}, "notes": ["Sites are numbered by element in the order of the structure's list, and are given only where an element's atoms differ by 0.05 e or more.", "A Bader charge is not an oxidation state: in a salt it's usually smaller, and in an alloy it also counts how the atoms share the space.", "Our own script averages the atoms' charges, and gives any maximum of the density on a bond between two like atoms of a non-metal or metalloid to those atoms.", "Electrons between the atoms, as in an electride, count as an atom's unless the density has a maximum there.", "The values leave out spin–orbit coupling."], "structure": {"cell": {"a": 4.811, "b": 6.874, "c": 14.452}, "sites": [["Sc", "4g", 0, 0.2382, 0], ["Sc", "8l", 0, 0.2562, 0.3288], ["Au", "2b", 0, 0.5, 0.5], ["Au", "4i", 0, 0, 0.1655], ["Au", "4j", 0.5, 0, 0.3391], ["Sn", "2c", 0.5, 0.5, 0]], "relaxed_in": "r²SCAN", "starting_structure": "a calculated one from the Alexandria database"}, "values": {"mean_charges_e": {"Sc": 1.62, "Au": -1.71, "Sn": -1.18}, "charges_of_unlike_sites_e": {"Au1": -1.68, "Au2": -1.74, "Au3": -1.69}, "mean_basin_volumes_Å3": {"Sc": 11.3, "Au": 28.4, "Sn": 29.0}}, "ground_state": {"method": "r²SCAN", "program": "our DFT code", "energy_above_hull_meV_per_atom": 33, "magnetic_order": "none"}, "run_times": {"this_property": ["Our DFT code, r²SCAN single point with Bader charges (12 atoms, 432 k-points): 14 s on 16 vCPUs (AMD EPYC)."]}}